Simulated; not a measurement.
{"formula": "Rb2W2O7", "space_group": "P2_1/c", "property": "large polarons", "method": {"name": "r²SCAN, by Fröhlich's model and Feynman's solution of it, from the band masses, the Born charges and the vibrations at Γ", "program": "dft", "known_error": "In our tests on six simple semiconductors and halides, the electrons' coupling lay within 20% of the value that follows from measurements in five (listed by Devreese, arXiv:cond-mat/0004497) and was half of it in CuCl (whose measured phonon we took from memory), and holes, edges of d or f bands and compounds of Pb, Bi or Po weren't tested."}, "notes": ["Spin–orbit coupling is left out. Where an edge is made of the levels of W, other than s levels, it can change that carrier's mass severalfold, and the other values change with the mass.", "Masses are in electron masses, at the polar phonons' energy from each band edge, and α is the Fröhlich coupling. The model leaves out short-range forces, which can trap a carrier whatever its α.", "Here k is in the reciprocal vectors of the cell that is given.", "The remaining notes are on the crystal's structure and ground state.", "The gap in r²SCAN is typically 20 to 30% too narrow, by our tests."], "caution": "The crystal's structure or ground state is in some doubt; see the notes after the results.", "values": {"electron_frohlich_coupling": null, "electron_polaron_binding_meV": null, "electron_polaron_mass_m_e": null, "hole_frohlich_coupling": null, "hole_polaron_binding_meV": null, "hole_polaron_mass_m_e": null, "mean_longitudinal_polar_phonon_meV": 60}, "structure": {"cell": {"a": 3.955, "b": 14.24, "c": 6.049, "beta": 90.43}, "sites": [["Rb", "4e", 0.4874, 0.172, 0.1717], ["W", "4e", 0.0575, 0.5622, 0.7837], ["O", "2a", 0, 0, 0], ["O", "4e", 0.006, 0.5779, 0.0871], ["O", "4e", 0.0054, 0.6794, 0.6948], ["O", "4e", 0.491, 0.0532, 0.7236]], "relaxed_in": "r²SCAN", "starting_structure": "a calculated one from the Materials Project"}, "ground_state": {"method": "r²SCAN", "program": "dft", "energy_above_hull_meV_per_atom": 0, "magnetic_order": "none"}, "notes_on_the_results": {"notes": ["ε∞ is 3.73 and ε₀ is 13.9, and 1/ε∞ − 1/ε₀, as a mean over directions, is 0.191. The longitudinal polar modes that screen most lie between 14 and 113 meV. One mean stands for them only roughly.", "Electrons, at the zone-boundary point k = (0, 0.5, 0.5): their bands are flat in some direction, so they have no mass, and the model doesn't apply.", "Holes, at the zone-boundary point k = (0.5, 0.5, −0.5): the conductivity mass is 2.5, and α uses ⟨√m⟩² = 5.3, over 2 bands. Summed over the polar modes, α is 7.52, and with a mean phonon of 56 meV the length √(ħ/2mω) is 3.6 Å. The polaron is bound by 496 meV, and its mass is 1200. With the band's anisotropy, the coupling is taken to add to the polaron's mass as α = 13.52 would in a round band. The bands' mixing, which is left out, would make the polaron heavier. By direction and band, the masses run from about 0.88 to 100 or more, so one mass stands for them only roughly. The polaron's binding and mass are unsure, since so strongly coupled a carrier may well trap itself and hop, which a large polaron's model doesn't describe. None of these numbers for the holes counts as a value, since in r²SCAN another valley at the zone-boundary point k = (0.5, 0, 0), or a flat stretch of the band, lies within 0.05 eV of their edge, and the model leaves that out.", "The remaining notes are on the crystal's structure and ground state.", "Learned potentials relaxed some other structures of this formula and put them higher, and DFT didn't calculate them, so one may still be lower."]}, "run_times": {"this_property": ["r²SCAN DFPT Γ-point phonons, permittivity and Born charges with their ground state (22 atoms, 24 k-points, further k-points of its own for the field's response): 3.6 min on 4 vCPUs (Intel Xeon 6975P-C).", "r²SCAN single point with band energies, 2 runs (22 atoms, 24 k-points, bands at 105 k-points): 9 to 11 s each on 16 vCPUs (AMD EPYC).", "r²SCAN single point with band energies, 3 runs (22 atoms, 24 k-points, bands at 5 k-points): 16 to 18 s each on 4 vCPUs (Intel Xeon), summing to 51 s.", "Together these used 23 vCPU-minutes."]}}